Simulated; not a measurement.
{"formula": "C14H12O4S", "space_group": "Cc", "property": "band gap", "method": {"name": "HSE06, without phonons or spin–orbit coupling, but for the values that name the coupling", "program": "dft", "known_error": ""}, "notes": ["Coordinates of k are in the reciprocal axes of the conventional cell."], "structure": {"cell": {"a": 7.732, "b": 14.651, "c": 10.453, "beta": 95.21}, "sites": [["C", "4a", 0, 0.0067, 0], ["C", "4a", -0.0049, 0.1752, 0.7235], ["C", "4a", 0.0197, 0.4433, 0.0241], ["C", "4a", 0.0475, 0.0835, 0.9158], ["C", "4a", 0.1398, 0.2279, 0.7635], ["C", "4a", 0.1917, 0.1381, 0.9537], ["C", "4a", 0.2393, 0.2099, 0.8788], ["C", "4a", 0.2503, 0.1433, 0.3179], ["C", "4a", 0.2685, 0.2105, 0.4156], ["C", "4a", 0.336, 0.0621, 0.3126], ["C", "4a", 0.3667, 0.2092, 0.5306], ["C", "4a", 0.4599, 0.0242, 0.406], ["C", "4a", 0.45, 0.3969, 0.3002], ["C", "4a", 0.4827, 0.1395, 0.5919], ["H", "4a", 0.0125, 0.4588, 0.3797], ["H", "4a", -0.1005, 0.0366, 0.4518], ["H", "4a", 0.1136, -0.0357, 0.0283], ["H", "4a", 0.1118, 0.4862, 0.0811], ["H", "4a", 0.1584, 0.1614, 0.2372], ["H", "4a", 0.194, 0.2722, 0.3944], ["H", "4a", 0.2702, 0.1233, 0.0423], ["H", "4a", 0.3063, 0.0206, 0.2272], ["H", "4a", 0.3529, 0.2507, 0.9078], ["H", "4a", 0.3358, 0.4371, 0.2705], ["H", "4a", 0.4536, 0.4671, 0.5887], ["H", "4a", 0.4168, 0.3086, 0.1352], ["O", "4a", 0.0515, 0.3472, 0.2023], ["O", "4a", 0.0609, 0.3362, 0.5706], ["O", "4a", 0.2626, 0.3944, 0.7502], ["O", "4a", 0.3682, 0.2874, 0.6063], ["S", "4a", 0.1965, 0.3203, 0.671]], "relaxed_in": "r²SCAN+rVV10", "starting_structure": "a measured one from the Crystallography Open Database"}, "values": {"band_gap_eV": 3.54, "gap_type": "indirect, but nearly direct", "valence_top_at": "zone-boundary point k = (0.5, 0.5, 0)", "conduction_bottom_at": "Γ", "least_direct_gap_eV": 3.56, "least_direct_gap_at": "zone-boundary point k = (0.5, 0.5, 0)", "band_gap_with_spin_orbit_eV": 3.54}, "ground_state": {"method": "r²SCAN+rVV10", "program": "dft", "energy_above_hull_meV_per_atom": 261, "band_gap_eV": 2.77, "magnetic_order": "none"}, "notes_on_the_results": {"notes": ["Spin–orbit coupling doesn't change the gap in r²SCAN on this structure, and so is taken not to change HSE06's.", "The remaining notes are on the crystal's structure and ground state.", "Its volume ends 7% smaller than in the measured structure from which it began. The calculation leaves out thermal and zero-point expansion."]}, "run_times": {"this_property": ["HSE06 single point with band energies (62 atoms, 18 k-points, bands at 4 k-points): 58 s on 32 vCPUs (Intel Xeon).", "r²SCAN single point, 2 runs (62 atoms): 10 s (18 k-points) and 20 s (75 k-points) on 16 vCPUs (AMD EPYC).", "r²SCAN single point with band energies, 2 runs (62 atoms, 18 k-points): 26 s (bands at 35 k-points) and 31 s (bands at 46 k-points) on 16 vCPUs (AMD EPYC).", "r²SCAN+SOC single point with band energies (62 atoms, 18 k-points, with a search for the band edges over many further k-points): 1.8 min on 16 vCPUs (AMD EPYC).", "Together these used 82 vCPU-minutes.", "Of these, the runs added for a study of the band edges with spin–orbit coupling (methods run: r²SCAN, r²SCAN+SOC) used 51 vCPU-minutes.", "A calculation may also rest on runs that weren't added for it."]}}